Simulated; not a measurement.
{"formula": "BaTe2", "space_group": "I4/mcm", "property": "point defect", "of": {"defect": "Br on Te's site"}, "method": {"name": "HSE06 supercell at one k-point, with the atoms held where r²SCAN+rVV10 left them after a search in PBEsol, and corrected for its size", "program": "VASP 6.6.1, with our DFT code for the band gap and the permittivities, and pydefect 0.10.1 for the correction", "known_error": "Twenty donors' levels were 0.13 eV from measured ones on average, but the eight deeper than 0.1 eV were 0.3 off and the worst 1.2."}, "notes": ["Charges from +1 to −1 were calculated, in a supercell of 48 atoms whose images lie 13.5 Å apart. There, at one mean-value k-point, away from Γ, VASP relaxed ten defect structures with PBEsol, and then, with r²SCAN+rVV10, the best at each charge that the defect held. A relaxation stops, often at its first step in the second functional, once it is predicted to gain under 4 meV more in the first or 8 meV in the second, and that gain is counted. One that runs out of steps may have up to 50 meV left. The size correction (after Kumagai and Oba) uses a static permittivity of 9.6 to 11.8 by axis.", "Only the nearest neighbours are listed, so longer bonds may be left out.", "The remaining notes are on the crystal's structure and ground state.", "Without spin–orbit coupling, a narrow gap in r²SCAN+rVV10 of a compound of Sb, Te, Hg or Tl can be too wide as well as too narrow."], "caution": "Some of these results are doubtful; see the notes after them.", "values": {"host_band_gap_eV": 1.12, "stable_charges": [1, 0, -1], "transition_levels": [{"charges": "+1/0", "above_valence_band_eV": 0.14, "below_conduction_band_eV": 0.98}, {"charges": "0/-1", "above_valence_band_eV": 0.33, "below_conduction_band_eV": 0.79}]}, "structure": {"cell": {"a": 7.204, "c": 8.925}, "sites": [["Ba", "4a", 0, 0, 0.25], ["Te", "8h", 0.1368, 0.6368, 0]], "relaxed_in": "r²SCAN+rVV10", "starting_structure": "a calculated one from the Materials Project"}, "ground_state": {"method": "r²SCAN+rVV10", "program": "our DFT code", "energy_above_hull_meV_per_atom": 0, "magnetic_order": "none"}, "notes_on_the_results": {"notes": ["VASP then ran HSE06 on three of the defect's structures and on the perfect cell, with the atoms held. Those are the states that were stable in r²SCAN or might become so, and the hybrid hasn't tested any other charge. The valence-band top is the perfect cell's highest level, moved by r²SCAN's step from its k-point to the true top, and the gap of 1.1 eV is HSE06's by our DFT code. These values leave out spin–orbit coupling, which narrows the ground state's gap by 0.05 eV.", "As the Fermi level rises through the gap, the defect's charge goes from +1 to 0, then −1. (+1/0) lies 0.14 eV above the valence-band top and 0.98 eV below the conduction-band bottom. (0/−1) lies 0.33 eV above the valence-band top and 0.79 eV below the conduction-band bottom.", "Counting from the valence-band top, the study from r²SCAN+rVV10's energies, in the same gap, has (+1/0) at 0.01 eV; (0/−1) at 0.27 eV.", "At a charge of +1, it has 3 Te at 3.28 to 3.95 Å and 4 Ba at 3.50 Å, where Te had 3 Te at 2.79 to 3.95 Å and 4 Ba at 3.58 Å. At a charge of 0, with one unpaired electron and 64% of the atoms' spin on one Te, it has 4 Te at 3.31 to 3.98 Å and 4 Ba at 3.43 Å, where Te had 4 Te at 2.79 to 3.95 Å and 4 Ba at 3.58 Å, and lies 0.3 Å off the site. At a charge of −1, it has 4 Ba at 3.33 to 3.36 Å and 5 Te at 3.50 to 3.97 Å, where Te had 3 Te at 2.79 to 3.95 Å, and lies 0.6 Å off the site.", "The charge 0 is stable by only 0.10 eV, which is within this method's error, so it may not be stable at all.", "The remaining notes are on the crystal's structure and ground state.", "Learned potentials relaxed some other structures of this formula and put them higher, and DFT didn't calculate them, so one may still be lower."]}, "run_times": {"this_property": ["Our DFT code, r²SCAN single point, 2 runs (6 atoms): 7 s (75 k-points) and 7 s (192 k-points) on 4 vCPUs (AMD EPYC).", "Our DFT code, r²SCAN single point with band energies, 3 runs (6 atoms, 5×5×5 k-mesh): from 7 s (bands at 11 k-points) to 12 s (bands at 59 k-points) on 4 vCPUs (AMD EPYC), summing to 27 s.", "Our DFT code, HSE06 single point with band energies (6 atoms, 75 k-points, bands at 5 k-points): 80 s on 16 vCPUs (AMD EPYC).", "Our DFT code, r²SCAN DFPT Γ-point phonons, permittivity and Born charges with their ground state (6 atoms, 75 k-points, 7×7×7 k-mesh for the density and further k-points of its own for the field's response): 44 s on 16 vCPUs (AMD EPYC).", "pydefect, finite-size charge corrections, 11 runs: 2 to 3 s each on 4 vCPUs, summing to 25 s.", "Its runs, timed or not, include those on the perfect crystal, and the semilocal search for the defect's structures."]}}